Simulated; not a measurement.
{"subject": "Diffusion of one Ni adatom on Pd(100)", "series": ["Adatoms on Pd(100), in which the adatom changes", "Ni adatoms on metals' fcc (100) faces, in which the substrate's metal changes"], "substrate": "The cell has Pd₈₀ and one adatom, in 10.96 × 10.96 Å at 90°, and is 23.2 Å high. It was cut from the fcc crystal (a = 3.875 Å in PBEsol), with close-packed rows along x, and its lowest 32 atoms are held. The clean slab was relaxed in each semilocal method, also from one random shake, which found nothing lower by over 0.02 eV. No other reconstruction was tried, whatever the real face does.", "method": {"PBEsol": "Plane-wave PAW in the DFT code, with a cutoff of 420 eV (the middle of a smooth one), 3 × 3 k-points centred on Γ, Gaussian smearing of 0.15 eV extrapolated to zero, and a dipole correction. Spin is collinear, with a free moment. Each site and saddle is converged to 0.03 eV/Å on DFT's own forces, and each saddle's DFT curvature along its path is negative or nearly zero, unless a doubt says otherwise. Forces had an SCF tolerance of 1e-6 eV an atom, which is looser than the default. Each energy had the default, and the program's search for lower electronic states. In a magnetic slab that search keeps the order of the slab's moments.", "r²SCAN+rVV10": "Converged in the same way at its own lattice constant (+0.4%), with a cutoff of 510 eV. Its points began at PBEsol's, and it had no search of its own for other sites or paths.", "RPBE": "Converged in the same way at its own lattice constant (+2.7%), with a cutoff of 420 eV. Its points began at PBEsol's, and it had no search of its own for other sites or paths.", "search": "The learned potential PET-OMat-S v1.0.0, corrected to this case's 27 PBEsol points, proposed the structures. From 5 unlike places it found 1 site and traced 1 path between sites, and 2 exchanges with one surface atom, of which DFT followed the lowest if it came within about 0.6 eV of the hops. Every energy here is DFT's, but which sites a saddle joins, and the stability of each point in other directions, rest on that corrected potential.", "left_out": "The energies have no zero-point or thermal part, and no spin–orbit coupling. The cell is neutral, and the surface has no defects but those named."}, "known_errors": ["Against 87 measured barriers on flat faces, mostly of metals, r²SCAN+rVV10's median error is 26% (0.08 eV), more often too high than too low, which misses our mark of 20%. Between cases that share an adatom or a substrate and differ by over 0.1 eV, it has the right order in 169 of 186 pairs, with a mean error of 47% of the mean difference. The measurements have errors too, and those of different laboratories sometimes differ severalfold. On the 67 that all three have, the median errors are 25% in r²SCAN+rVV10, 26% in PBEsol and 19% in RPBE.", "Against 26 measured adsorption energies of metal atoms, nearly all on metals, r²SCAN+rVV10's median error is 26% (0.53 eV; always guessing the measured median gives 15%), and it binds too strongly in 21. That misses our mark of 10%.", "A harder search from other starts, begun on another potential, was made for 24 random cases of this sort. It changed none of 31 barriers by over 0.03 eV, and 2 more had a value in only one of the searches. Rearranged structures are only met by chance, and it met one over 0.1 eV below the usual search's lowest in 1 of those cases. In one its lowest site was 1.6 eV (20%) higher.", "In 15 random cases on flat metals, two more layers with a finer k-mesh and more vacuum changed barriers by a mean of 0.01 eV (2% of their mean size) and at most 0.03 eV, and adsorption energies by a mean of 0.04 eV (1% or less of their mean size) and at most 0.14 eV. In 1 case the larger cell gave no barrier. In one more the two cells' lowest sites were unlike structures, 2.8 eV apart.", "In 11 random cases on flat metals, a wider cell changed barriers by a mean of 0.01 eV (3% of their mean size) and at most 0.07 eV, and adsorption energies by a mean of 0.04 eV (1% of their mean size) and at most 0.11 eV. In one more the two cells' lowest sites were unlike structures, 1.1 eV apart."], "meanings": "An adsorption energy is from the clean slab and the free atom, and is negative where the atom binds. A barrier for hopping is the highest saddle on the lowest route that was found from the adatom's lowest site to a copy of it, less that site's energy. A structure counts as rearranged, and not as a site, if an atom of the slab has left its place, or if the adatom lies over 2 Å below where it would touch the slab from above (by covalent radii). In an exchange the adatom takes a surface atom's place, and that atom becomes the adatom. Its barrier also counts from the lowest site.", "doubts": ["Some of these results are doubtful; see the notes after them."], "energies_eV": {"barrier for hopping, in the easiest direction": {"PBEsol": 0.976, "r²SCAN+rVV10": 0.875, "RPBE": 0.826}, "barrier for exchange with a surface atom": {"PBEsol": 0.684, "r²SCAN+rVV10": 0.709, "RPBE": 0.557}, "adsorption energy": {"PBEsol": -4.562, "r²SCAN+rVV10": -4.217, "RPBE": -3.437}}, "agreement_between_methods": ["The barrier for hopping spans 0.150 eV among these 3 methods, or 17% of their mean size.", "The adsorption energy spans 1.125 eV among these 3 methods, or 28% of their mean size.", "Of the easiest hop and exchange, exchange is lower in PBEsol, r²SCAN+rVV10 and RPBE.", "They agree on the sign of each energy that more than one of them gives."], "rates_per_second": {"about": "At 25, 100, 250 and 400 °C, for crossing one copy of that saddle from the site that its barrier counts from, by transition-state theory with no tunnelling or recrossing. Every method takes PBEsol's prefactors, which treat the adatom alone, on a held slab, as a quantum harmonic oscillator. The prefactors haven't been checked against measurements, and an error of 0.1 eV in a barrier changes a rate 49-fold at 25 °C and 5.6-fold at 400 °C.", "hopping, in the easiest direction": {"prefactor": "3.9e12, 3.9e12, 3.9e12, 3.9e12 (from vibrations of 4.8, 4.8 and 5.4 THz at the site, and 5.1 and 6.3 THz across the saddle)", "PBEsol": "1.2e-4, 2.6e-1, 1.5e3, 1.9e5", "r²SCAN+rVV10": "6.3e-3, 5.9e0, 1.4e4, 1.1e6", "RPBE": "4.3e-2, 2.7e1, 4.3e4, 2.5e6", "fastest_over_slowest": "3.4e2, 1.1e2, 28, 13"}, "exchange with a surface atom": {"prefactor": "3.9e12, 3.9e12, 3.9e12, 3.9e12 (assumed to be that for hopping in the easiest direction, so these rates may be tenfold off or more)", "PBEsol": "1.1e1, 2.3e3, 1.0e6, 2.9e7", "r²SCAN+rVV10": "4.1e0, 1.0e3, 5.8e5, 1.9e7", "RPBE": "1.5e3, 1.2e5, 1.7e7, 2.6e8", "fastest_over_slowest": "3.7e2, 1.1e2, 29, 14"}}, "routes_in_PBEsol": {"barrier for hopping, in the easiest direction": "Routes of this height span the whole plane. On the corrected potential one of them has 1 move, of 2.7 Å, and advances by (-2.7, 0.0) Å.", "barrier for exchange with a surface atom": "On the corrected potential the Pd atom that is pushed out ends 3.6 Å from where the adatom was."}, "sites_and_saddles_in_PBEsol": {"lowest site": {"place": "a fourfold hollow", "nearest_neighbours_A": "4 Pd at 2.42", "height_over_the_clean_slab's_outermost_atom_A": 1.4, "most_displaced_atom_of_the_slab": "Pd, by 0.06 Å", "adatom's_Bader_charge_e": 0.26, "adatom's_Hirshfeld_moment_muB": 1.07, "cell's_moment_muB": 4.06, "change_in_the_work_function_eV": -0.16, "atoms_around_the_adatom_A": "Ni 0.00 0.00 0.00; Pd -1.41 -1.41 -1.38; Pd -1.41 1.41 -1.38; Pd 1.41 1.41 -1.38; Pd 1.41 -1.41 -1.38; Pd 0.00 0.00 -3.27"}, "saddle of the hop": {"energy_over_the_lowest_site_eV": 0.976, "place": "a bridge", "nearest_neighbours_A": "2 Pd at 2.30", "height_over_the_clean_slab's_outermost_atom_A": 1.7, "most_displaced_atom_of_the_slab": "Pd, by 0.14 Å", "adatom's_Bader_charge_e": 0.25, "adatom's_Hirshfeld_moment_muB": 1.03, "cell's_moment_muB": 3.5, "change_in_the_work_function_eV": -0.28, "adatom's_rough_share_of_the_motion_along_the_path": 0.95, "atoms_around_the_adatom_A": "Ni 0.00 0.00 0.00; Pd 1.50 0.00 -1.75; Pd -1.50 0.00 -1.75; Pd 1.37 2.72 -1.66; Pd -1.37 2.72 -1.66; Pd 1.37 -2.72 -1.66; Pd -1.37 -2.72 -1.66; Pd 0.00 1.37 -3.58; Pd 0.00 -1.37 -3.58"}, "saddle of the exchange": {"energy_over_the_lowest_site_eV": 0.684, "nearest_neighbours_A": "1 Pd at 2.29, 2 Pd at 2.34, 1 Pd at 2.43, 1 Pd at 2.61", "height_over_the_clean_slab's_outermost_atom_A": 0.45, "most_displaced_atom_of_the_slab": "Pd, by 1.36 Å, with its neighbours 1 Ni at 2.29, 2 Pd at 2.49, 1 Pd at 2.79, 1 Pd at 2.88 Å", "adatom's_Bader_charge_e": 0.25, "adatom's_Hirshfeld_moment_muB": 0.88, "cell's_moment_muB": 4.01, "change_in_the_work_function_eV": 0.0, "adatom's_rough_share_of_the_motion_along_the_path": 0.45, "atoms_around_the_adatom_A": "Ni 0.00 0.00 0.00; Pd -1.59 -1.59 0.41; Pd -0.99 2.08 -0.42; Pd 2.08 -0.99 -0.42; Pd 0.50 0.50 -2.33; Pd 1.82 1.82 -0.39; Pd -2.20 0.51 -2.25; Pd 0.51 -2.20 -2.25; Pd -2.18 -2.18 -2.26; Pd -3.78 -0.75 -0.44; Pd -0.75 -3.78 -0.44; Pd 0.50 3.24 -2.36; Pd 3.24 0.50 -2.36; Pd -3.67 1.95 -0.44; Pd 1.95 -3.67 -0.44"}, "end of the exchange": {"energy_over_the_lowest_site_eV": 0.04, "nearest_neighbours_A": "1 Pd at 2.44, 1 Pd at 2.53, 3 Pd at 2.58, 2 Pd at 2.65, 2 Pd at 2.85", "height_over_the_clean_slab's_outermost_atom_A": -0.2, "most_displaced_atom_of_the_slab": "Pd, by 2.27 Å, with its neighbours 1 Ni at 2.44, 2 Pd at 2.56, 1 Pd at 2.67 Å", "place": "in the place of the atom that it pushed out", "adatom's_Bader_charge_e": 0.27, "adatom's_Hirshfeld_moment_muB": 0.89, "cell's_moment_muB": 4.5, "change_in_the_work_function_eV": -0.18, "atoms_around_the_adatom_A": "Ni 0.00 0.00 0.00; Pd -1.22 -1.22 1.73; Pd 1.32 1.32 -1.70; Pd -1.41 1.33 -1.70; Pd 1.33 -1.41 -1.70; Pd -1.40 -1.40 -1.66; Pd -0.04 2.64 0.21; Pd 2.64 -0.04 0.21; Pd -2.84 0.03 0.19; Pd 0.03 -2.84 0.19; Pd -0.05 -0.05 -3.63; Pd 2.70 2.70 0.21; Pd -2.79 2.73 0.21; Pd 2.73 -2.79 0.21; Pd -2.79 -2.79 0.24"}}, "clean_surface": {"work_function_eV": {"PBEsol": 5.24, "r²SCAN+rVV10": 5.14, "RPBE": 4.89}, "top_layer's_d_band_centre_from_the_Fermi_level_eV": {"PBEsol": {"Pd": -1.73}}, "largest_Hirshfeld_moment_of_an_atom_muB": {"PBEsol": 0.0, "r²SCAN+rVV10": 0.47, "RPBE": 0.32}}, "free_atom": {"moment_muB": {"PBEsol": 2.0, "r²SCAN+rVV10": 2.0, "RPBE": 2.0}}, "notes_on_the_results": {"doubts": ["The clean slab is magnetic in r²SCAN+rVV10 (up to 0.47 μB on an atom) and RPBE (up to 0.32 μB on an atom), but not in PBEsol. That magnetism may be an error of the functional, which its values then carry."]}, "run_times": ["r²SCAN+rVV10 relaxation of a bulk metal in the DFT code (1 atoms): 9 s on 8 vCPUs (AMD EPYC).", "r²SCAN+rVV10 relaxation of a clean slab (80 atoms): 1,175 s on 16 vCPUs (AMD EPYC).", "PBEsol relaxation of a bulk metal in the DFT code (1 atoms): 7 s on 8 vCPUs (AMD EPYC).", "PBEsol relaxation of a clean slab, 2 runs (80 atoms): 53 to 284 s each on 16 vCPUs (AMD EPYC).", "search for sites and paths on the learned potential PET-OMat-S v1.0.0 (81 atoms): 99 s on 8 vCPUs (AMD EPYC).", "PBEsol single points that steer the search in the DFT code, 5 runs (81 atoms): 14 to 28 s each on one H100.", "search for sites and paths on the learned potential PET-OMat-S v1.0.0, corrected to the DFT points so far, 3 runs (81 atoms): 117 to 156 s each on 8 vCPUs (AMD EPYC, Intel Xeon).", "PBEsol points that settle a minimum, and its search for lower states, in the DFT code, 2 runs (81 atoms): 37 to 90 s each on one H100.", "PBEsol points that settle a saddle, and its search for lower states, in the DFT code, 2 runs (81 atoms): 41 to 57 s each on one H100.", "PBEsol single point of a clean slab, with the search for lower states, in the DFT code (80 atoms): 264 s on 16 vCPUs (AMD EPYC).", "PBEsol states of a free atom in the DFT code (1 atoms): 58 s on 8 vCPUs (AMD EPYC).", "PBEsol single points for the adatom's vibrations in the DFT code, 2 runs (81 atoms): 33 to 36 s each on one H100.", "r²SCAN+rVV10 single point of a clean slab, with the search for lower states, in the DFT code (80 atoms): 746 s on 16 vCPUs (Intel Xeon).", "r²SCAN+rVV10 states of a free atom in the DFT code (1 atoms): 150 s on 8 vCPUs (AMD EPYC).", "r²SCAN+rVV10 points that settle a minimum, and its search for lower states, in the DFT code (81 atoms): 277 s on one H100.", "r²SCAN+rVV10 points that settle a saddle, and its search for lower states, in the DFT code, 2 runs (81 atoms): 67 to 88 s each on one H100.", "RPBE relaxation of a bulk metal in the DFT code (1 atoms): 12 s on 8 vCPUs (AMD EPYC).", "RPBE relaxation of a clean slab, 2 runs (80 atoms): 61 to 484 s each on 16 vCPUs (AMD EPYC).", "RPBE single point of a clean slab, with the search for lower states, in the DFT code (80 atoms): 442 s on 16 vCPUs (AMD EPYC).", "RPBE states of a free atom in the DFT code (1 atoms): 18 s on 8 vCPUs (AMD EPYC).", "RPBE points that settle a minimum, and its search for lower states, in the DFT code (81 atoms): 43 s on one H100.", "RPBE points that settle a saddle, and its search for lower states, in the DFT code, 2 runs (81 atoms): 47 to 66 s each on one H100."]}